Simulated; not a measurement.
{"formula": "Tl6SeI4", "space_group": "P4/mnc", "property": "the gap and the moments in HISS, a hybrid with two range separations", "method": {"name": "a middle-range hybrid, starting from the crystal as relaxed in r²SCAN+rVV10", "program": "dft", "run_in": "HISS", "in_general": "HISS has exact exchange only at middle range (Lucero et al., 2012). Spin–orbit coupling and zero-point motion are left out. Allowing for those, in our tests it usually beat HSE06 in main-group semiconductors above 1.5 eV (tetrahedral ones mostly within 0.3), copper and silver halides, and wide-gap ionic crystals, though there it stays too narrow. Narrower gaps were too wide, and transition-metal oxides' by up to 3 eV. The DFT code gives the levels and the moments, and our own scripts find the band edges among them.", "caveats": ["Spin–orbit coupling, which is left out, may narrow this gap. In our tests on 202 insulators with thallium, pooled over methods from PBE and r²SCAN to hybrids and G₀W₀, it took 0.15 eV off the gap in the median, and up to 1.0.", "The authors of HISS fitted its three parameters partly to the band gaps of a small set of solids, and this crystal may have been among them."]}, "notes": ["The DFT code calculated the crystal as relaxed in r²SCAN+rVV10, with no atom moved, in HISS, which has exact exchange only at middle range, on PBE: at most 36%, where two electrons are 0.8 Å apart, and none where they meet or are far apart."], "structure": {"cell": {"a": 9.126, "c": 9.696}, "sites": [["Tl", "4e", 0, 0, 0.3064], ["Tl", "8h", 0.1106, 0.3181, 0], ["Se", "2a", 0, 0, 0], ["I", "8g", 0.1632, 0.6632, 0.25]], "relaxed_in": "r²SCAN+rVV10", "starting_structure": "a measured one from the Crystallography Open Database"}, "values": {"band_gap_by_HISS_in_eV": 2.03, "excess_of_the_least_direct_gap_over_the_band_gap_by_HISS_in_eV": 0}, "notes_on_the_results": {"notes": ["Band gap (HISS): 2.03 eV, direct, at Γ. Spin–orbit coupling, which is left out, may narrow this gap. In our tests on 202 insulators with thallium, pooled over methods from PBE and r²SCAN to hybrids and G₀W₀, it took 0.15 eV off the gap in the median, and up to 1.0. r²SCAN+rVV10's own gap is 1.67 eV, and direct."]}, "run_times": {"this_calculation": ["HISS single point with band energies (22 atoms, 3×3×3 k-mesh, bands at 2 k-points): 3.6 min on 32 vCPUs (AMD EPYC)."]}}